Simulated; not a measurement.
{"formula": "Sc2Hf2Co3", "space_group": "R-3m", "property": "plasma frequency and Fermi velocity", "method": {"name": "r²SCAN", "program": "The DFT code and BoltzTraP2 26.3.1", "known_error": "In our tests on 28 metals, its plasma frequencies missed the measured ones by 13% in the median and were mostly too high, most of all in the magnets Fe and FeSn, at 1.7 and 2.6 times the measured."}, "notes": ["BoltzTraP2 interpolated the bands from 264 irreducible k-points. The sums over the Fermi surface are at 300 K, without spin–orbit coupling. The plasma frequency is Drude's, unscreened. All electrons are taken to have one mean free path λ, which isn't calculated. Correlations that make electrons heavier are left out.", "These are the figures of the magnetic order that is given, and can change much with that order.", "The remaining notes are on the crystal's structure and ground state.", "r²SCAN puts the magnetic metals Cr, Fe and Co too low in energy beside many of their compounds, so one that has been made can seem unstable, most of all where that element is among its competing phases.", "r²SCAN can give a metal moments that are too large, or that the real one lacks, and can choose the wrong order."], "structure": {"cell": {"a": 4.437, "c": 21.123}, "sites": [["Sc", "6c", 0, 0, 0.377], ["Hf", "6c", 0, 0, 0.1257], ["Co", "3a", 0, 0, 0], ["Co", "6c", 0, 0, 0.2489]], "relaxed_in": "r²SCAN", "starting_structure": "a calculated one from the Alexandria database"}, "values": {"plasma_frequency_eV": 2.93, "rms_fermi_velocity_1e5_m_per_s": 3.31, "resistivity_times_mean_free_path_1e-16_ohm_m2": 22.4, "lowest_plasma_frequency_eV": 1.31, "highest_plasma_frequency_eV": 3.47, "resistivity_times_mean_free_path_along_best_axis_1e-16_ohm_m2": 16.2, "resistivity_times_mean_free_path_along_worst_axis_1e-16_ohm_m2": 96.2}, "ground_state": {"method": "r²SCAN", "program": "dft", "energy_above_hull_meV_per_atom": 152, "magnetic_order": "antiferromagnetic"}, "notes_on_the_results": {"notes": ["The plasma frequency is 3.47 eV in the ab plane and 1.31 along c, with a root mean square of 2.93. On their own k-mesh, these sums have 0.52 states per eV and atom at the Fermi level.", "The resistivity times λ is 16.2 × 10⁻¹⁶ Ω m² in the ab plane and 96.2 along c, with a harmonic mean of 22.4."]}, "run_times": {"this_property": ["r²SCAN single point with band energies, 5 runs (14 atoms, 432 k-points, spin-polarised): from 27 s (bands at 48 k-points) to 87 s (bands at 320 k-points) on 16 vCPUs (AMD EPYC), summing to 4.5 min.", "BoltzTraP2, band interpolation and Boltzmann transport, 3 runs (14 atoms, 12 bands): from 4 s (48 irreducible k-points) to 6 s (264 irreducible k-points) on 4 vCPUs (AMD EPYC), summing to 14 s.", "Together these used 73 vCPU-minutes."]}}